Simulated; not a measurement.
{"formula": "Ca2Ge(PO4)2·2H2O", "space_group": "P-1", "property": "orbital make-up of the electronic states", "method": {"name": "r²SCAN, with Löwdin's projections of the states", "program": "our DFT code", "known_error": "In our tests on 61 crystals, our DFT code and VASP agreed within 0.05 eV on a centre and 1 point on a share nine times in ten, but another choice of orbitals often changes a share by 10 to 60% of itself, and typically moves a centre by 0.1 eV, or by 0.3 for an early metal's d and 0.7 for a metal's p."}, "notes": ["Our DFT code projects the states on free atoms' orbitals, made orthogonal by Löwdin's method, and our own script averages over energy, so counts and shares are approximate.", "A shell's centre is the mean energy of the middle 80% of its filled states, over all its element's atoms, and its marks are the means around their 10% and 90% points. Its count includes its share of the bonds, so a formally empty shell has one too.", "What a shell has below the lowest energy that is counted, as in the 2s bands of N, O and F, is left out, so its count can be short.", "Energies are from the valence-band top, and states are counted down to −12 eV, or −17 for Ge 4s. A shell may have gaps between its marks, so its centre is a mean and needn't be a level. Weight in a distant band can pull a mark far out, and the centre too.", "The shares of the highest filled and the lowest empty state are means over any states that are degenerate with them. Those within 0.3 eV can differ, since a flatter band nearby can outweigh that state.", "The rest of the states lies in shells that aren't named, such as most elements' outer s, or in no orbital, as between the atoms. Most metals' empty p shells aren't projected on, so their neighbours' counts and shares take in part of that weight.", "The empty d shell of Ca is projected on for the shares, and not for the counts.", "The d shell of Ca is wide enough to take in part of the neighbours' states, so its weight in the filled states can be too high.", "The remaining notes are on the crystal's structure and ground state.", "The gap in r²SCAN is typically 20 to 30% too narrow, by our tests."], "values": {"filled_shells": {"Ge 4s": {"electrons_per_atom": 1.9, "centre_eV": -4.91, "lower_mark_eV": -9.2, "upper_mark_eV": -0.2}, "Ge 4p": {"electrons_per_atom": 1.0, "centre_eV": -5.13, "lower_mark_eV": -7.5, "upper_mark_eV": -2.9}, "H 1s": {"electrons_per_atom": 0.4, "centre_eV": -8.26, "lower_mark_eV": -9.0, "upper_mark_eV": -5.2}, "P 3p": {"electrons_per_atom": 1.1, "centre_eV": -5.89, "lower_mark_eV": -6.8, "upper_mark_eV": -4.0}, "O 2p": {"electrons_per_atom": 5.1, "centre_eV": -3.97, "lower_mark_eV": -7.7, "upper_mark_eV": -1.7}}, "shares_within_0.3_eV_of_the_valence_band_top_percent": {"O 2p": 62, "Ge 4s": 32, "Ca 3d": 1, "P 3p": 1, "H 1s": 1, "the rest": 5}, "shares_within_0.3_eV_of_the_conduction_band_bottom_percent": {"Ge 4p": 65, "O 2p": 10, "Ca 3d": 6, "H 1s": 2, "P 3p": 1, "the rest": 16}, "shares_of_the_highest_filled_state_percent": {"O 2p": 62, "Ge 4s": 32, "Ca 3d": 1, "H 1s": 1, "the rest": 4}, "shares_of_the_lowest_empty_state_percent": {"Ge 4p": 58, "O 2p": 11, "Ca 3d": 6, "H 1s": 4, "the rest": 21}}, "structure": {"cell": {"a": 5.585, "b": 5.939, "c": 6.584, "alpha": 91.21, "beta": 101.38, "gamma": 109.17}, "sites": [["Ca", "2i", 0.3404, 0.6098, 0.232], ["Ge", "1a", 0, 0, 0], ["H", "2i", 0.0755, 0.2911, 0.6409], ["H", "2i", 0.1913, 0.9203, 0.4518], ["P", "2i", 0.3513, 0.7418, 0.7679], ["O", "2i", 0.0719, 0.8332, 0.3197], ["O", "2i", 0.1181, 0.676, 0.8779], ["O", "2i", 0.3077, 0.5422, 0.5952], ["O", "2i", 0.3938, 0.9854, 0.6845], ["O", "2i", 0.4085, 0.2643, 0.0673]], "relaxed_in": "r²SCAN", "starting_structure": "a calculated one from the Open Quantum Materials Database"}, "ground_state": {"method": "r²SCAN", "program": "our DFT code", "energy_above_hull_meV_per_atom": 75, "magnetic_order": "none"}, "run_times": {"this_property": ["Our DFT code, r²SCAN single point with density of states, 2 runs (19 atoms, 100 k-points, 990-point k-mesh for the density of states): 67 s each on 16 vCPUs (Intel Xeon).", "Of these, the runs added for the analysis of the shells (methods run: r²SCAN) used 18 vCPU-minutes.", "Of these, the runs added for the analysis of the band edges (methods run: r²SCAN) used 18 vCPU-minutes.", "A calculation may also rest on runs that weren't added for it."]}}